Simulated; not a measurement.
{"formula": "CaBi2O(BO3)2", "space_group": "Pnma", "property": "one free layer's structure and bands, and the energy to peel it off the crystal", "method": {"name": "r²SCAN+rVV10, with HSE06 for the gap that is marked so", "program": "dft", "known_error": "In our tests its exfoliation energies lay within the wide scatter of measurements for three crystals and 35% under the one measurement for a fourth, the gaps of 11 monolayers were on average a fifth narrower than tunnelling spectra give on a substrate (which itself narrows them), and the ionisation energies of three dichalcogenides were within 0.15 eV of the usual values on a substrate, so that with the narrow gaps their affinities came out 0.4 to 0.6 eV too large, while wide-gap BN's ionisation energy was 1.5 eV too small. Those tests were all without HSE06."}, "notes": ["The layer's other figures leave out spin–orbit coupling.", "The layer was relaxed with about 14 Å of vacuum between its images, keeping its symmetry, and wasn't tested for distortions or unstable vibrations. Its cell is converged to about 0.3% by its stress, with any steps made between relaxations in fixed cells.", "The space group and the ground state are the bulk crystal's, as are the sizes of the errors in the later notes, though their warnings about the method hold for the layer too.", "The remaining notes are on the crystal's structure and ground state.", "Without spin–orbit coupling, a wide gap in r²SCAN+rVV10 of an oxide of Bi is typically within about 10% of the measured edge of absorption.", "With spin–orbit coupling a gap in r²SCAN+rVV10 is usually too narrow, so it needn't be nearer the real one than the gap without."], "caution": "Some of these results are doubtful; see the notes after them.", "values": {"exfoliation_energy_meV_per_Å2": 46.8, "exfoliation_energy_meV_per_atom": 94, "layer_band_gap_eV": 3.94, "layer_gap_is_direct": true, "layer_valence_top_at": "Γ", "layer_conduction_bottom_at": "Γ", "layer_band_gap_hse06_eV": 4.63, "layer_band_gap_with_spin_orbit_eV": 3.56, "layer_ionisation_energy_eV": 5.57, "layer_electron_affinity_eV": 1.63, "layer_magnetic_order": "none", "layer_thickness_between_outermost_nuclei_Å": 3.91, "layer_strain_when_freed_percent": {"least": 0.1, "greatest": 0.7}, "layer_spacing_in_the_crystal_Å": 6.23, "shortest_contact_between_layers_Å": 2.86}, "structure": {"free_layer": {"layer_group_in_its_standard_setting": "pb2_1m", "cell": {"a": 5.448, "b": 8.917, "gamma": 90.0}, "columns": ["element", "x", "y", "height_Å"], "atoms": [["Ca", 0.1981, 0.5345, 0.0], ["Ca", 0.8019, 0.0345, 0.0], ["Bi", 0.3076, 0.1844, -1.956], ["Bi", 0.6924, 0.6844, -1.956], ["Bi", 0.3076, 0.1844, 1.956], ["Bi", 0.6924, 0.6844, 1.956], ["B", 0.2724, 0.8828, -1.588], ["B", 0.7276, 0.3828, -1.588], ["B", 0.2724, 0.8828, 1.588], ["B", 0.7276, 0.3828, 1.588], ["O", 0.0607, 0.9619, -1.697], ["O", 0.9393, 0.4619, -1.697], ["O", 0.4873, 0.9683, -1.584], ["O", 0.5127, 0.4683, -1.584], ["O", 0.2964, 0.7308, -1.551], ["O", 0.7036, 0.2308, -1.551], ["O", 0.206, 0.2292, 0.0], ["O", 0.794, 0.7292, 0.0], ["O", 0.2964, 0.7308, 1.551], ["O", 0.7036, 0.2308, 1.551], ["O", 0.4873, 0.9683, 1.584], ["O", 0.5127, 0.4683, 1.584], ["O", 0.0607, 0.9619, 1.697], ["O", 0.9393, 0.4619, 1.697]], "relaxed_in": "r²SCAN+rVV10"}, "bulk_crystal": {"cell": {"a": 8.856, "b": 12.453, "c": 5.443}, "sites": [["Ca", "4c", 0.168, 0.25, 0.0462], ["Bi", "8d", 0.1711, 0.589, 0.0611], ["B", "8d", 0.017, 0.1191, 0.5106], ["O", "4c", 0.366, 0.25, 0.4682], ["O", "8d", 0.0933, 0.1094, 0.2952], ["O", "8d", 0.1028, 0.1212, 0.7259], ["O", "8d", 0.1366, 0.6219, 0.4636]], "relaxed_in": "r²SCAN+rVV10", "starting_structure": "a calculated one from the Materials Project"}}, "ground_state": {"method": "r²SCAN+rVV10", "program": "dft", "energy_above_hull_meV_per_atom": 0, "magnetic_order": "none"}, "notes_on_the_results": {"notes": ["Where the edges lie is less sure than the gap, since other valleys may come close.", "In HSE06, by the DFT code, at the same positions and without spin–orbit coupling, the layer's gap is 4.63 eV, direct or nearly so. The crystal's gap in HSE06 is 4.38 eV.", "In the DFT code's r²SCAN+rVV10, the layer's gap is 3.56 eV with spin–orbit coupling and 3.93 eV without.", "The shortest contact between the crystal's layers is Bi–O, which may be partly a chemical bond, unlike those in the van der Waals crystals of our tests.", "The remaining notes are on the crystal's structure and ground state.", "The ground state's band edges weren't searched for again with spin–orbit coupling, so its gap with that may be too wide."]}, "run_times": {"this_property": ["r²SCAN+rVV10 single point, 6 runs (48 atoms, 45 k-points): 14 to 26 s each on 16 vCPUs (AMD EPYC), summing to 2.0 min.", "r²SCAN+rVV10 single point, 3 runs (24 atoms, cell with vacuum): from 19 s (8 k-points) to 23 s (15 k-points) on 4 vCPUs (AMD EPYC), summing to 65 s.", "r²SCAN+rVV10 relaxation in a fixed cell, 4 runs (24 atoms, 15 k-points, cell with vacuum): from 16 s (6 steps) to 26 s (9 steps) on 16 vCPUs (AMD EPYC), summing to 80 s.", "r²SCAN+rVV10 single point with band energies, 4 runs (24 atoms, cell with vacuum): from 14 s (15 k-points, bands at 8 k-points) to 19 s (12 k-points, bands at 22 k-points) on 16 vCPUs (AMD EPYC), summing to 66 s.", "HSE06 single point with band energies, 2 runs: 22 s (24 atoms, 8 k-points, bands at 1 k-point, cell with vacuum) and 32 s (48 atoms, 18 k-points, bands at 2 k-points) on 32 vCPUs (AMD EPYC).", "r²SCAN+rVV10+SOC single point with band energies, 2 runs (24 atoms, 8 k-points, cell with vacuum): 41 s (bands at 11 k-points) and 44 s (with a search for the band edges over many further k-points) on 16 vCPUs (AMD EPYC).", "Together these used 2.1 vCPU-hours."]}}